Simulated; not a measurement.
{"property": "migration barrier, by several methods", "host": "HfO2", "host_structure": "polar orthorhombic", "defect": "interstitial Ni", "charge": 2, "unpaired_electrons": 2, "definition": "The highest point of the lowest path that was found on which the guest can travel without end in at least one direction, counted from the defect's lowest form (a form is a relaxed local minimum), at a fixed charge and spin. As for diffusion in equilibrium, the path needn't pass through that form, though a guest that starts there has to get out of it first. The guest may take a host atom's site while that atom stays beside it (within 3.3 Å for the lowest form, unless the path has a lower one, and about 4.7 Å on the way, or 0.3 Å more in the larger cell). It leaves out the energy to form the defect, and any trapping at others. That path is r²SCAN's, for travel along [0 0 1]. A rough first look in r²SCAN tried the charges +2, +1 and 0. This one was taken as the lowest of those over part of the gap. It needn't be the stable one at a given Fermi level.", "in_every_method": "The structures are r²SCAN's, in fixed supercells on the host's r²SCAN lattice, and the other methods' values are at those. A method shares the doubts of those that it builds on. There is no zero-point, thermal or spin–orbit term, and the two functionals have no added dispersion term. The number of unpaired electrons is held. A charged cell has a uniform background, and no correction, which would nearly cancel in a barrier.", "check_against_measurements": "The only measured barriers of interstitials in oxides were of H, Li and He in TiO₂, SnO₂ and In₂O₃. The methods agreed far better with each other than with those. The search can miss a lower form or path, which no later method would mend, and a measured barrier can include trapping or be along a harder direction.", "methods": [{"method": "r²SCAN", "program": "dft", "how": "Plane-wave PAW DFT, on the host's r²SCAN lattice, with the supercell fixed and all atoms free. Forms were relaxed from many starts and joined by climbing-image elastic bands, in r²SCAN at 420 eV, in 96 sites with one mean-value k-point. The search then went on from its low forms and hops in 288 sites with the Γ point. In all it took 239 relaxations and 182 bands in r²SCAN. r²SCAN's barrier is from single points on the deciding structures, at 520 eV with one mean-value k-point. Those runs were made earlier, and aren't among the times below.", "known_error": "It missed 5 measured barriers in oxides by 0.42 eV on average (at worst 1.16 too low).", "barrier_eV": 2.24}, {"method": "HSE06", "program": "dft", "how": "r²SCAN's value, plus the change from r²SCAN to HSE06 in self-consistent single points, in 96 sites at 520 eV with one mean-value k-point.", "known_error": "It missed 5 measured barriers in oxides by 0.44 eV on average (at worst 1.17 too low).", "barrier_eV": 2.41}, {"method": "RPA+ on r²SCAN's orbitals", "program": "dft", "how": "r²SCAN's value, plus the change from r²SCAN to exact exchange with random-phase correlation and a local short-range correction, evaluated once on r²SCAN's orbitals. That is for the whole cell of 96 sites at 500 eV, without the cores' correlation, at the one k-point (½, ½, 0).", "known_error": "It missed 5 measured barriers in oxides by 0.47 eV on average (at worst 1.16 too low). Another k-point moved its change by up to 0.24 eV in a test with a small gap, and by 0.03 or less in four others.", "barrier_eV": 2.27, "each_run_with_its_scf": ["83.2 minutes on 60 vCPUs, with 56 GiB", "75.0 minutes on 60 vCPUs, with 56 GiB"]}, {"method": "RPA+ on HSE06's orbitals", "program": "dft", "how": "HSE06's value, plus the change from HSE06 to exact exchange with random-phase correlation and a local short-range correction, evaluated once on HSE06's orbitals. That is for the whole cell of 96 sites at 500 eV, without the cores' correlation, at the one k-point (½, ½, 0).", "known_error": "It missed 5 measured barriers in oxides by 0.47 eV on average (at worst 1.16 too low). Other k-points moved its change by up to 0.05 eV in five hops in Si and Ge.", "barrier_eV": 2.34, "each_run_with_its_scf": ["119.5 minutes on 60 vCPUs, with 76 GiB", "113.5 minutes on 60 vCPUs, with 76 GiB"]}, {"method": "CCSD(T) embedded in RPA+", "program": "dft", "how": "The value in RPA+ on HSE06's orbitals, plus the change when coupled cluster with singles, doubles and perturbative triples replaces it for 64 electrons on and around 1 Ni and 6 O, in the same cell and at the same k-point. It keeps about 8 to 11 virtual natural orbitals for each occupied one, with an MP2 correction for more. The rest of the crystal stays in RPA+.", "known_error": "It missed 5 measured barriers in oxides by 0.46 eV on average (at worst 1.13 too low). A larger region or more virtual orbitals moved it by up to 0.03 eV in five simple closed-shell hops.", "doubts": ["Some of these results are doubtful; see the notes after them."], "barrier_eV": 2.38, "each_run_with_its_scf_and_rpa": ["270.3 minutes on 60 vCPUs, with 76 GiB", "148.1 minutes on 60 vCPUs, with 76 GiB"], "notes_on_the_results": {"doubts": ["The program warned of embedding_open_shell_cut, as given below."]}}], "warnings_in_those_runs": {"correlation_precision": "With these settings, the correlated method runs partly below double precision.", "embedding_open_shell_cut": "Energy differences, such as spin gaps, can be wrong by several tenths of an eV."}, "structures": {"about": "r²SCAN's places in the smaller cell, in Å, of the atoms near the change, at the minimum and then at the saddle, where like atoms are paired by nearness. The saddle needn't lie beside the minimum, so the arrows needn't show a single hop, and an atom's periodic image may be nearer to the guest than the place that is shown. A star marks CCSD(T)'s region.", "unit_cell_ang": [[5.246, 0.0, 0.0], [0.0, 5.03, 0.0], [0.0, 0.0, 5.059]], "supercell_ang": [[10.493, 0.0, 0.0], [5.246, 10.061, 0.0], [5.246, 0.0, 10.118]], "atoms": ["Ni* 0.00 0.00 0.00 → 0.43 -0.13 -1.07", "O* 0.57 1.21 -1.49 → 0.28 1.54 -1.77", "O* 1.30 -1.36 -0.86 → 1.50 -1.58 -0.65", "O* -1.33 -0.87 -1.05 → -1.28 -0.80 -0.73", "O* 1.10 1.30 0.96 → 0.83 1.07 0.76", "O* 0.08 -1.39 1.48 → 0.10 -1.52 1.65", "O* -1.44 1.31 0.91 → -1.80 1.60 0.97", "O 0.12 -1.42 -3.48 → 0.13 -1.32 -3.05", "Hf 2.51 0.27 -0.22 → 2.62 0.13 0.02", "Hf -0.80 0.28 -2.84 → -0.96 0.41 -3.08", "Hf -0.79 0.14 2.54 → -0.78 0.20 2.24", "Hf -0.45 -2.61 -0.27 → -0.44 -2.59 -0.18", "Hf -0.38 2.72 -0.23 → -0.49 2.69 -0.23", "O -2.01 1.59 -1.51 → -2.14 1.51 -1.61", "Hf -3.05 0.23 -0.21 → -3.10 0.25 -0.24", "O -2.52 -0.77 1.64 → -2.56 -0.72 1.65", "Hf 1.87 -2.40 -2.77 → 1.91 -2.43 -2.75", "O 3.32 1.67 -1.52 → 3.16 1.55 -1.46"]}, "run_times": ["r²SCAN single point, in the DFT code, 2 runs (97 atoms): 29 to 30 s each on 16 vCPUs (AMD EPYC).", "HSE06 single point, in the DFT code, 2 runs (97 atoms): 192 to 216 s each on 16 vCPUs (AMD EPYC).", "RPA+ single point on r²SCAN's orbitals, in the DFT code, 2 runs (97 atoms): 4,500 to 4,992 s each on 60 vCPUs (Intel Xeon).", "RPA+ single point on HSE06's orbitals, in the DFT code, 2 runs (97 atoms): 6,815 to 7,172 s each on 60 vCPUs (Intel Xeon).", "CCSD(T) within RPA+ single point on HSE06's orbitals, in the DFT code, 2 runs (97 atoms): 8,884 to 16,218 s each on 60 vCPUs (AMD EPYC, Intel Xeon)."]}